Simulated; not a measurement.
{"formula": "Ba3SrO4", "space_group": "Pm-3m", "property": "Bader charges", "method": {"name": "r²SCAN, with Bader's analysis of the density", "program": "our DFT code", "known_error": "In our tests on over 100 crystals, our DFT code's and VASP's mean charges of an element differed by 0.01 e in the median, and by about 0.3 e at most, in perchlorates, where our DFT code's match a calculation with all the electrons."}, "notes": ["A Bader charge is not an oxidation state: in a salt it's usually smaller, and in an alloy it also counts how the atoms share the space.", "Our own script averages the atoms' charges, and gives any maximum of the density on a bond between two like atoms of a non-metal or metalloid to those atoms.", "The remaining notes are on the crystal's structure and ground state.", "The gap in r²SCAN is typically 20 to 30% too narrow, by our tests."], "caution": "The crystal's structure or ground state is in some doubt; see the notes after the results.", "values": {"mean_charges_e": {"Ba": 1.47, "Sr": 1.56, "O": -1.49}, "mean_basin_volumes_Å3": {"Ba": 24.3, "Sr": 18.9, "O": 17.8}}, "structure": {"cell": {"a": 5.462}, "sites": [["Ba", "3c", 0, 0.5, 0.5], ["Sr", "1a", 0, 0, 0], ["O", "1b", 0.5, 0.5, 0.5], ["O", "3d", 0.5, 0, 0]], "relaxed_in": "r²SCAN", "starting_structure": "a calculated one from the Materials Project"}, "ground_state": {"method": "r²SCAN", "program": "our DFT code", "energy_above_hull_meV_per_atom": 36, "magnetic_order": "none"}, "notes_on_the_results": {"notes": ["The remaining notes are on the crystal's structure and ground state.", "Another structure of this formula, one from Alexandria in space group Cmmm, lies 13 meV per atom below the crystal."]}, "run_times": {"this_property": ["Our DFT code, r²SCAN single point with Bader charges (8 atoms, 256 k-points): 6 s on 4 vCPUs (AMD EPYC)."]}}